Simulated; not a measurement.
{"formula": "Ba3Ti2O6", "space_group": "I4/mmm", "property": "electron–phonon coupling and superconductivity", "method": {"name": "Harmonic phonons and their coupling to the electrons by linear response in r²SCAN, without spin–orbit coupling, and then the isotropic Eliashberg equations, with an assumed μ* of 0.13, the conventional value (arXiv:cond-mat/9604124), which we take at the phonons' root mean square energy", "program": "dft", "known_error": "In our tests on 39 superconductors it gave 0.3 to 5.5 times the measured transition temperature, and typically 1.3 times, on 20 its λ was typically 1.5 times the value inferred from experiment, and a few metals that hardly superconduct, or don't, got transitions of up to 12 K."}, "notes": ["The mesh of phonons stands for a supercell 12 Å wide. The electrons' smearing of 0.4 eV, with which the phonons were calculated, can hide a weak charge-density wave. For the sums over the Fermi surface, the phonons and their coupling were interpolated onto a much denser mesh.", "A transition temperature of zero means that none was found down to 0.1 K."], "caution": "Some of these results are doubtful; see the notes after them.", "values": {"electron_phonon_coupling_lambda": 0.3, "lambda_by_the_element_that_moves": {"Ba": 0.07, "Ti": 0.07, "O": 0.16}, "three_lowest_branches_share_of_lambda_percent": 7, "most_strongly_coupled_share_of_the_zone_that_gives_half_of_lambda_percent": 29, "superconducting_temperature_K": 0.0, "superconducting_temperature_at_other_mu_star_K": {"0.10": 0.13, "0.16": 0}, "superconducting_temperature_anisotropic_K": 0.0, "sommerfeld_coefficient_with_phonon_enhancement_mJ_per_K2_per_mol_of_formula_units": 7.7, "states_of_both_spins_at_fermi_level_per_eV_per_atom": 0.23, "plasma_energy_eV": 2.2, "root_mean_square_fermi_speed_1e6_m_per_s": 0.36, "coupling_weighted_logarithmic_mean_phonon_energy_meV": 26, "coupling_weighted_root_mean_square_phonon_energy_meV": 33, "lambda_times_mean_square_phonon_energy_meV2": 330, "phonon_energy_below_which_half_of_lambda_lies_meV": 27, "highest_phonon_energy_meV": 77}, "structure": {"cell": {"a": 3.987, "c": 21.739}, "sites": [["Ba", "2a", 0, 0, 0], ["Ba", "4e", 0, 0, 0.1826], ["Ti", "4e", 0, 0, 0.3995], ["O", "4e", 0, 0, 0.3111], ["O", "8g", 0, 0.5, 0.0931]], "relaxed_in": "r²SCAN", "starting_structure": "a calculated one from the Alexandria database"}, "ground_state": {"method": "r²SCAN", "program": "dft", "energy_above_hull_meV_per_atom": 48, "magnetic_order": "none"}, "notes_on_the_results": {"notes": ["The density of states is averaged over much less than 0.1 eV, and a mean over that range differs from it.", "With an eighth of the points on the mesh for the Fermi surface, λ comes out within 1%. The full mesh's density of states is within 3% of the converged one. The phonons' own mesh wasn't refined. The phonons were calculated directly at none of the wavevectors that would double the primitive cell, so an instability there could be missed."]}, "run_times": {"this_property": ["r²SCAN single point, 2 runs (11 atoms): 6 s (64 k-points) and 13 s (675 k-points) on 4 vCPUs (AMD EPYC).", "r²SCAN relaxation (11 atoms, 256 k-points, 5 steps): 8 s on 16 vCPUs (Intel Xeon).", "r²SCAN DFPT electron–phonon coupling with its ground state, Boltzmann resistivity and Eliashberg equations (11 atoms, 243 k-points, 9-point q-mesh, 4,608-point fine k- and q-mesh): 44 min on 60 vCPUs (Intel Xeon).", "Together these used 44 vCPU-hours."]}}